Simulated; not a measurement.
{"formula": "HfRh5In4", "space_group": "P4/mmm", "property": "plasma frequency and Fermi velocity", "method": {"name": "r²SCAN", "program": "The DFT code and BoltzTraP2 26.3.1", "known_error": "In our tests on 28 metals, its plasma frequencies missed the measured ones by 13% in the median and were mostly too high, most of all in the magnets Fe and FeSn, at 1.7 and 2.6 times the measured."}, "notes": ["BoltzTraP2 interpolated the bands from 14877 irreducible k-points. The sums over the Fermi surface are at 300 K, without spin–orbit coupling. The plasma frequency is Drude's, unscreened. All electrons are taken to have one mean free path λ, which isn't calculated. Correlations that make electrons heavier are left out."], "structure": {"cell": {"a": 3.262, "c": 15.62}, "sites": [["Hf", "1a", 0, 0, 0], ["Rh", "1d", 0.5, 0.5, 0.5], ["Rh", "2h", 0.5, 0.5, 0.0968], ["Rh", "2h", 0.5, 0.5, 0.2997], ["In", "2g", 0, 0, 0.2015], ["In", "2g", 0, 0, 0.3999]], "relaxed_in": "r²SCAN", "starting_structure": "a calculated one from the Alexandria database"}, "values": {"plasma_frequency_eV": 3.61, "rms_fermi_velocity_1e5_m_per_s": 3.95, "resistivity_times_mean_free_path_1e-16_ohm_m2": 16.6, "lowest_plasma_frequency_eV": 2.52, "highest_plasma_frequency_eV": 4.04, "resistivity_times_mean_free_path_along_best_axis_1e-16_ohm_m2": 12.6, "resistivity_times_mean_free_path_along_worst_axis_1e-16_ohm_m2": 44.3}, "ground_state": {"method": "r²SCAN", "program": "dft", "energy_above_hull_meV_per_atom": 33, "magnetic_order": "none"}, "notes_on_the_results": {"notes": ["The plasma frequency is 4.04 eV in the ab plane and 2.52 along c, with a root mean square of 3.61. On their own k-mesh, these sums have 0.53 states per eV and atom at the Fermi level.", "The resistivity times λ is 12.6 × 10⁻¹⁶ Ω m² in the ab plane and 44.3 along c, with a harmonic mean of 16.6."]}, "run_times": {"this_property": ["r²SCAN single point with band energies (10 atoms, 288 k-points, bands at 57 k-points): 21 s on 4 vCPUs (AMD EPYC).", "r²SCAN single point with band energies, 28 runs (10 atoms, 288 k-points): from 8 s (bands at 128 k-points) to 36 s (bands at 1,240 k-points) on 16 vCPUs (AMD EPYC), summing to 12 min.", "BoltzTraP2, band interpolation and Boltzmann transport, 5 runs (10 atoms): from 4 s (9 bands, 57 irreducible k-points) to 25 s (9 bands, 1,995 irreducible k-points) on 4 vCPUs (AMD EPYC), summing to 47 s.", "BoltzTraP2, band interpolation and Boltzmann transport, 2 runs (10 atoms, 9 bands): 2.6 min (5,481 irreducible k-points) and 20 min (14,877 irreducible k-points) on 32 vCPUs (AMD EPYC).", "Together these used 16 vCPU-hours."]}}